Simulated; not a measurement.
{"material": "amorphous SiO₂/largely crystalline HfO₂ with an oxide layer of 50% Ce and 50% Ti", "family": "dipole layers between amorphous silica and largely crystalline hafnia", "design": {"dopant": "Ti", "codopant": "Ce", "share": 50}, "added_cations_1e14_per_cm2": {"Ce": 3.63, "Ti": 3.63}, "method": "Learned potentials made this structure. NEP89 quenched the two films, and PET-MAD relaxed them, and then, with every mass set to 25 u, melted the middle of the stack at 5000 K, held it at 3200 K for 4.5 ps, cooled it to 1400 K in 9 ps and then to 100 K, and relaxed it. r²SCAN at 500 eV (PAW, Γ point, dipole correction) then relaxed it for up to 12 steps, towards 0.12 eV/Å. Atoms tagged 0 stayed where the potentials put them, and those tagged 2 moved as one body. The undoped stacks' and crystalline oxides' values were calculated beforehand in the DFT code, with the same PAW files. A threshold shift is the vacuum step of a blank, which is the same stack with a layer of HfO₂, less this stack's.", "check_against_measurements": "This method missed its check: for six elements, differences between mean shifts were 0.32 V off, where 0.25 was allowed and predicting no change gives 0.44. That supports a large change's direction, and not its size. The other quantities are unchecked. No measured shift was compared for Ce. Measured with Ti alone, in other stacks: about +0.25 V for 1 nm of its oxide (Maeng et al., Applied Physics Letters 96, 082905, 2010).", "limits": "There is no silicon channel, gate metal or fixed charge, and the layer was put at the interface by hand. The potentials have no explicit long-range electrostatics. PET-MAD's energies favour large dipoles more than r²SCAN's do, so it probably exaggerates differences between layers. The slab's free faces can set its gap. The melt's height is fixed by an assumed volume for each oxide, which the added thickness mostly repeats.", "note": "This is one small glass. Its step scatters from glass to glass by 0.6 to 1.2 V, depending on the layer, so only the mean of many is a prediction. A state's shares are as the DFT code divides it among the atoms, and another division would give other shares.", "zero_of_the_shifts": "The blank only adds HfO₂ to HfO₂, which should shift nothing, yet its vacuum step lies 0.26 ± 0.05 V from that of the stack with no layer, for an unknown cause. So the zero of these shifts is unsure by about that much, and those from the blank were mostly more negative than the measured ones.", "threshold_shift_of_all_cells_V": {"mean": -0.348, "standard_error": 0.055, "cells": 124, "mean_from_the_stack_with_no_layer": -0.085}, "r2SCAN": {"vacuum_step_hafnia_less_silica_eV": 0.253, "slab_gap_eV": 1.112, "highest_filled_state_shares": {"Si": 0.0, "O": 0.94, "Hf": 0.05, "Ti": 0.0, "Ce": 0.0}, "lowest_empty_state_shares": {"Si": 0.0, "O": 0.03, "Hf": 0.0, "Ti": 0.0, "Ce": 0.96}, "threshold_shift_V": -0.65, "largest_force_left_eV_per_angstrom": 0.083, "dopants": {"Ce": {"effective_coordination_number": 4.74, "oxygen_bond_angstrom": 2.216, "share_of_its_oxygens_on_Si": 0.25, "share_of_its_oxygens_on_Hf": 0.75}, "Ti": {"effective_coordination_number": 4.44, "oxygen_bond_angstrom": 1.877, "share_of_its_oxygens_on_Si": 0.29, "share_of_its_oxygens_on_Hf": 0.59}}, "Si_O_Si_bridges": 43, "oxygens_on_one_Si": 10, "O_O_bonds": 0}, "structure_from_the_learned_potentials": {"cell_angstrom": [10.5, 10.5, 30.0], "elements": "Si O O Si Si Si Si O O Si Si O Si O O O O O O Si O O Si O O O O Si O Si O Si O O O O O O Si O O O Si O Si O Si Si O Si O Si Si O O Si O O O O O O O Si O Si O O O O O O O O O O Hf O O O O O O Hf Hf O Hf Hf Hf Hf O Hf O O Hf Hf Hf O O O O O O Hf Hf O O O O O O O Hf O O Hf O O O O O Hf O Hf O O O O O O O Hf O Hf O Hf Hf O O O Hf O Hf Hf O O O O O Ti O Ce Ti Ce O Ce Ti O O O Ce O Ti O O O O O", "tags": "111001111100101010001101100110101000101010111000011100101001101101110101111211211211111112111211211121221121112122111221211122121221121121112211111111111111111111111111", "positions_angstrom": [[7.05, 8.549, 13.58], [4.514, 4.811, 10.362], [10.269, 9.684, 12.104], [3.596, 3.694, 6.511], [5.059, 10.08, 8.331], [7.524, 4.756, 11.983], [2.019, 6.474, 11.998], [7.988, 0.224, 11.219], [9.701, 1.765, 12.637], [1.331, 9.348, 12.296], [6.963, 6.134, 8.098], [6.933, 4.547, 8.389], [9.299, 9.858, 10.808], [4.485, 0.013, 5.12], [7.823, 2.06, 15.158], [4.47, 0.942, 7.635], [1.842, 2.272, 12.578], [0.477, 1.61, 7.778], [4.698, 9.013, 7.183], [1.615, 8.083, 6.97], [7.539, 4.223, 17.246], [10.17, 5.708, 9.264], [4.222, 6.594, 6.464], [0.034, 3.866, 11.329], [7.654, 3.595, 10.798], [10.227, 4.294, 7.12], [6.672, 10.283, 8.497], [3.846, 10.147, 11.298], [4.098, 3.585, 12.648], [5.058, 1.201, 6.118], [0.918, 6.068, 13.101], [3.952, 9.093, 5.719], [10.073, 0.084, 9.609], [4.401, 7.62, 5.183], [2.312, 8.982, 5.761], [0.42, 6.954, 6.897], [4.203, 8.906, 12.239], [8.428, 6.353, 7.396], [4.321, 3.412, 9.561], [5.656, 6.439, 7.206], [1.676, 7.952, 11.542], [4.059, 3.789, 8.058], [3.326, 2.317, 11.954], [3.213, 2.555, 10.353], [7.136, 3.221, 9.282], [4.502, 2.638, 5.667], [7.608, 0.792, 7.598], [0.862, 3.185, 7.595], [8.03, 2.126, 8.47], [7.728, 7.406, 10.83], [7.34, 10.121, 14.076], [0.666, 4.721, 10.101], [9.959, 5.845, 7.636], [2.048, 3.235, 6.495], [8.902, 8.371, 10.295], [10.395, 0.1, 8.032], [6.865, 6.962, 9.511], [1.39, 3.783, 9.022], [3.802, 5.15, 5.862], [4.39, 9.898, 9.788], [4.363, 1.044, 12.041], [8.996, 0.065, 7.169], [3.55, 6.192, 12.5], [4.53, 5.015, 11.97], [0.916, 9.347, 7.771], [0.334, 2.906, 12.626], [5.699, 2.549, 9.605], [6.927, 8.249, 11.972], [6.688, 1.162, 6.282], [1.884, 5.561, 10.698], [2.917, 7.122, 7.379], [8.357, 6.052, 11.511], [2.932, 9.395, 16.74], [6.052, 5.365, 12.306], [5.718, 8.085, 14.379], [6.836, 0.314, 24.88], [8.862, 3.784, 18.865], [7.243, 4.134, 19.896], [8.766, 6.09, 23.239], [9.612, 2.316, 19.983], [1.286, 1.841, 18.101], [10.03, 4.05, 22.498], [6.716, 8.507, 20.741], [10.235, 0.634, 18.863], [1.116, 5.243, 18.651], [7.52, 9.393, 17.933], [3.098, 2.545, 18.856], [8.257, 8.103, 19.304], [0.303, 2.4, 21.61], [5.364, 5.89, 23.749], [2.488, 4.118, 17.666], [5.733, 2.251, 21.86], [3.689, 0.646, 18.415], [3.677, 9.482, 23.707], [5.231, 7.053, 20.4], [10.396, 5.99, 21.922], [7.703, 7.668, 22.533], [3.716, 10.259, 20.849], [9.352, 9.431, 16.004], [4.405, 5.212, 19.98], [6.749, 4.892, 24.723], [3.301, 2.158, 15.956], [0.469, 7.591, 23.003], [5.596, 9.933, 23.689], [2.411, 9.407, 19.426], [3.809, 7.591, 21.555], [7.51, 2.757, 22.79], [6.284, 6.218, 21.96], [10.031, 5.164, 19.96], [0.815, 9.656, 18.024], [2.088, 2.553, 22.624], [9.188, 7.496, 21.085], [2.841, 0.625, 22.452], [6.162, 7.961, 23.859], [1.741, 3.754, 20.094], [0.911, 9.267, 15.888], [8.945, 1.476, 17.53], [6.482, 0.346, 22.072], [4.722, 4.177, 22.726], [9.255, 9.824, 20.045], [3.61, 6.622, 24.251], [3.109, 4.211, 21.632], [4.213, 10.334, 14.697], [3.599, 7.422, 17.108], [8.645, 9.348, 23.15], [9.989, 0.882, 22.594], [6.296, 1.674, 19.924], [9.001, 2.477, 24.829], [3.275, 7.379, 15.158], [1.937, 5.716, 22.217], [4.557, 1.368, 23.276], [3.977, 4.122, 16.077], [6.676, 6.682, 18.853], [8.278, 1.006, 23.71], [5.8, 4.107, 15.151], [10.355, 9.314, 21.822], [8.403, 4.133, 23.924], [1.254, 8.331, 20.532], [1.211, 0.649, 20.512], [3.982, 2.527, 20.714], [2.56, 7.749, 23.007], [1.555, 9.68, 22.755], [7.825, 0.272, 16.312], [5.937, 4.742, 18.546], [7.864, 3.867, 13.284], [4.784, 3.233, 17.835], [10.361, 4.287, 17.471], [4.747, 5.782, 17.055], [8.244, 7.628, 14.134], [7.569, 3.889, 15.294], [2.134, 4.767, 15.318], [7.666, 1.507, 12.828], [4.044, 0.481, 16.383], [5.71, 10.401, 19.4], [9.413, 7.064, 18.067], [8.628, 7.194, 16.142], [0.534, 5.514, 14.735], [0.352, 7.199, 15.597], [2.015, 6.934, 18.09], [4.267, 8.368, 18.9], [0.941, 2.617, 16.124], [5.821, 0.449, 16.822], [3.985, 8.667, 14.061], [0.809, 0.717, 15.482], [2.228, 10.364, 11.367], [9.067, 5.229, 15.233], [1.754, 9.218, 13.861], [0.216, 3.629, 14.073]]}, "structure_after_r2SCAN": {"cell_angstrom": [10.5, 10.5, 30.0], "elements": "Si O O Si Si Si Si O O Si Si O Si O O O O O O Si O O Si O O O O Si O Si O Si O O O O O O Si O O O Si O Si O Si Si O Si O Si Si O O Si O O O O O O O Si O Si O O O O O O O O O O Hf O O O O O O Hf Hf O Hf Hf Hf Hf O Hf O O Hf Hf Hf O O O O O O Hf Hf O O O O O O O Hf O O Hf O O O O O Hf O Hf O O O O O O O Hf O Hf O Hf Hf O O O Hf O Hf Hf O O O O O Ti O Ce Ti Ce O Ce Ti O O O Ce O Ti O O O O O", "tags": "111001111100101010001101100110101000101010111000011100101001101101110101111211211211111112111211211121221121112122111221211122121221121121112211111111111111111111111111", "positions_angstrom": [[7.287, 8.539, 13.563], [4.65, 4.838, 10.332], [10.391, 9.624, 12.103], [3.596, 3.694, 6.511], [5.059, 10.08, 8.331], [7.688, 4.749, 11.955], [2.179, 6.482, 11.95], [8.116, 0.201, 11.254], [9.905, 1.748, 12.589], [1.463, 9.324, 12.309], [6.963, 6.134, 8.098], [6.933, 4.547, 8.389], [9.42, 9.833, 10.818], [4.485, 0.013, 5.12], [8.161, 2.047, 15.123], [4.47, 0.942, 7.635], [2.014, 2.328, 12.644], [0.477, 1.61, 7.778], [4.698, 9.013, 7.183], [1.615, 8.083, 6.97], [7.871, 4.21, 17.2], [10.208, 5.718, 9.263], [4.222, 6.594, 6.464], [0.165, 3.916, 11.375], [7.743, 3.59, 10.767], [10.227, 4.294, 7.12], [6.672, 10.283, 8.497], [3.945, 10.161, 11.31], [4.288, 3.601, 12.628], [5.058, 1.201, 6.118], [1.119, 6.054, 13.081], [3.952, 9.093, 5.719], [10.146, 0.102, 9.619], [4.401, 7.62, 5.183], [2.312, 8.982, 5.761], [0.42, 6.954, 6.897], [4.382, 8.926, 12.22], [8.428, 6.353, 7.396], [4.373, 3.441, 9.555], [5.656, 6.439, 7.206], [1.835, 7.963, 11.508], [4.059, 3.789, 8.058], [3.466, 2.35, 11.959], [3.26, 2.623, 10.376], [7.16, 3.226, 9.28], [4.502, 2.638, 5.667], [7.608, 0.792, 7.598], [0.862, 3.185, 7.595], [8.03, 2.126, 8.47], [7.846, 7.397, 10.797], [7.577, 10.11, 14.052], [0.733, 4.757, 10.102], [9.959, 5.845, 7.636], [2.048, 3.235, 6.495], [9.008, 8.369, 10.248], [10.395, 0.1, 8.032], [6.922, 6.964, 9.512], [1.39, 3.783, 9.022], [3.802, 5.15, 5.862], [4.402, 9.89, 9.779], [4.483, 1.068, 11.999], [8.996, 0.065, 7.169], [3.712, 6.205, 12.443], [4.7, 5.03, 11.938], [0.916, 9.347, 7.771], [0.492, 2.931, 12.644], [5.73, 2.548, 9.604], [7.084, 8.239, 11.965], [6.688, 1.162, 6.282], [1.985, 5.593, 10.636], [2.917, 7.122, 7.379], [8.502, 6.044, 11.454], [3.256, 9.403, 16.754], [6.219, 5.356, 12.298], [5.969, 8.081, 14.392], [7.19, 0.34, 24.827], [9.217, 3.83, 18.83], [7.602, 4.183, 19.852], [9.12, 6.116, 23.186], [9.969, 2.362, 19.937], [1.626, 1.869, 18.049], [10.384, 4.076, 22.445], [7.057, 8.532, 20.688], [10.595, 0.667, 18.846], [1.471, 5.264, 18.581], [7.825, 9.415, 17.919], [3.436, 2.562, 18.816], [8.599, 8.121, 19.272], [0.654, 2.433, 21.575], [5.717, 5.916, 23.696], [2.84, 4.144, 17.608], [6.079, 2.302, 21.829], [4.031, 0.662, 18.375], [4.03, 9.508, 23.654], [5.585, 7.054, 20.363], [10.748, 6.016, 21.879], [8.056, 7.694, 22.48], [4.079, 10.266, 20.804], [9.644, 9.41, 15.954], [4.762, 5.216, 19.939], [7.102, 4.918, 24.67], [3.627, 2.158, 15.92], [0.822, 7.617, 22.95], [5.95, 9.959, 23.636], [2.762, 9.409, 19.36], [4.155, 7.616, 21.486], [7.864, 2.783, 22.737], [6.642, 6.241, 21.908], [10.399, 5.19, 19.898], [1.132, 9.664, 17.994], [2.442, 2.58, 22.571], [9.536, 7.51, 21.032], [3.194, 0.651, 22.399], [6.515, 7.987, 23.806], [2.101, 3.793, 20.033], [1.214, 9.246, 15.894], [9.281, 1.458, 17.506], [6.835, 0.372, 22.019], [5.076, 4.203, 22.673], [9.607, 9.846, 20.007], [3.963, 6.648, 24.198], [3.45, 4.232, 21.591], [4.449, 10.325, 14.663], [3.991, 7.45, 17.084], [8.998, 9.374, 23.098], [10.342, 0.908, 22.542], [6.664, 1.723, 19.879], [9.354, 2.504, 24.776], [3.513, 7.386, 15.16], [2.29, 5.742, 22.164], [4.91, 1.394, 23.223], [4.296, 4.128, 16.03], [7.009, 6.695, 18.788], [8.632, 1.032, 23.657], [6.121, 4.07, 15.104], [10.704, 9.342, 21.793], [8.756, 4.159, 23.871], [1.61, 8.364, 20.486], [1.583, 0.702, 20.451], [4.323, 2.53, 20.677], [2.913, 7.775, 22.954], [1.908, 9.706, 22.702], [8.166, 0.273, 16.315], [6.277, 4.75, 18.501], [8.107, 3.871, 13.235], [5.12, 3.241, 17.785], [10.712, 4.303, 17.4], [5.092, 5.778, 16.982], [8.511, 7.633, 14.062], [7.889, 3.881, 15.283], [2.412, 4.712, 15.239], [7.87, 1.503, 12.85], [4.372, 0.486, 16.367], [6.041, 10.434, 19.435], [9.711, 7.074, 18.013], [8.889, 7.2, 16.093], [0.798, 5.512, 14.738], [0.628, 7.168, 15.607], [2.405, 6.963, 18.053], [4.656, 8.41, 18.858], [1.288, 2.613, 16.056], [6.146, 0.455, 16.761], [4.227, 8.655, 14.043], [1.079, 0.685, 15.478], [2.334, 10.388, 11.424], [9.319, 5.254, 15.195], [1.935, 9.175, 13.852], [0.369, 3.604, 14.115]]}, "run_times": ["melt and quench of 2 cells with the learned potential PET-MAD, 64 runs (168 atoms): 2,435 to 5,540 s each on 4 vCPUs (AMD EPYC, Intel Xeon).", "r²SCAN relaxation, 128 runs (168 atoms): 388 to 6,854 s each on 16 vCPUs (AMD EPYC, Intel Xeon).", "HSE06 single point, 3 runs (168 atoms): 588 to 840 s each on 16 vCPUs (AMD EPYC)."]}